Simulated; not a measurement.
{"formula": "La2MgO4", "space_group": "Cmce", "property": "dielectric response", "method": {"name": "r²SCAN perturbation theory, at 0 K", "program": "dft", "known_error": "In our tests against measurements, in r²SCAN, electronic permittivities of main-group and closed-shell compounds were typically 4% too high (65 crystals), and static ones from 20 to 40 were 16% off (20, mostly measured at room temperature)."}, "notes": ["The indices and the reflectance, at normal incidence, hold well below the gap and above the vibrations, and the polarisability is by Clausius and Mossotti's relation. A single permittivity is a mean over directions, and the single index and the reflectance follow from the mean electronic permittivity. The principal indices are listed lowest first, and the birefringence is their spread.", "Tensors have x along a and y in the plane of a and b, and a Born tensor is that of the atom at its site's listed position, with a row for each direction of the field. An element's sites are numbered in the structure's order.", "The listed frequencies are harmonic, at Γ and transverse, with each degenerate set given once. Stability away from Γ wasn't calculated.", "The remaining notes are on the crystal's structure and ground state.", "The gap in r²SCAN is typically 20 to 30% too narrow, by our tests."], "values": {"static_permittivity": 34.9, "electronic_permittivity": 4.45, "ionic_permittivity": 30.5, "refractive_index": 2.11, "principal_refractive_indices": [2.059, 2.099, 2.171], "birefringence": 0.113, "reflectance_below_the_gap": 0.127, "electronic_polarisability_Å3_per_formula_unit": 12.3, "static_permittivity_tensor": [[50.3, 0, 0], [0, 31.4, 0], [0, 0, 23.0]], "electronic_permittivity_tensor": [[4.24, 0, 0], [0, 4.71, 0], [0, 0, 4.4]], "born_charges_e": [{"site": "La", "mean": 4.14, "tensor": [[3.71, 0, 0], [0, 4.65, -0.28], [0, -0.04, 4.04]]}, {"site": "Mg", "mean": 1.94, "tensor": [[1.86, 0, 0], [0, 2.06, 0.07], [0, 0.1, 1.89]]}, {"site": "O1", "mean": -2.5, "tensor": [[-2.38, 0, -0.55], [0, -2.64, 0], [-0.52, 0, -2.47]]}, {"site": "O2", "mean": -2.61, "tensor": [[-2.26, 0, 0], [0, -3.05, 0.44], [0, 0.4, -2.52]]}], "infrared_active_frequencies_cm-1": [100, 119, 148, 191, 201, 242, 245, 252, 270, 330, 392, 399, 419, 490, 541, 660, 671], "permittivity_that_each_adds": [14.1, 0.11, 0.07, 5.19, 5.44, 0.66, 3.35, 0.15, 0.08, 0.02, 0.53, 0.34, 0.27, 0.01, 0.02, 0.08, 0.07], "other_optical_frequencies_cm-1": [63, 74, 84, 111, 123, 155, 159, 173, 177, 210, 216, 235, 269, 294, 329, 342, 373, 421, 490, 508, 524, 674], "highest_polar_longitudinal_frequency_cm-1": 703}, "structure": {"cell": {"a": 5.51, "b": 12.469, "c": 5.601}, "sites": [["La", "8f", 0, 0.1375, 0.4891], ["Mg", "4a", 0, 0, 0], ["O", "8e", 0.25, 0.4861, 0.25], ["O", "8f", 0, 0.1776, 0.0559]], "relaxed_in": "r²SCAN", "starting_structure": "a calculated one from the Alexandria database"}, "ground_state": {"method": "r²SCAN", "program": "dft", "energy_above_hull_meV_per_atom": 35, "magnetic_order": "none"}, "notes_on_the_results": {"notes": ["Of the 30.5 that the ions add to the mean permittivity, 14.1 comes from the vibration at 100 cm⁻¹ (kinetic energy 83% O and 15% La), 5.44 from that at 201 cm⁻¹ (59% O, 23% La and 18% Mg) and 5.19 from that at 191 cm⁻¹ (60% O, 21% La and 19% Mg). The polar vibrations' mean frequency, weighted by what each adds and taken over inverse squares, is 131 cm⁻¹.", "The lowest optical vibration's kinetic energy is 83% La and 17% O, and the highest one's 100% O.", "The structure's symmetry forbids piezoelectricity."]}, "run_times": {"this_property": ["r²SCAN DFPT Γ-point phonons, permittivity and Born charges with their ground state (14 atoms, 48 k-points, further k-points of its own for the field's response): 29 s on 16 vCPUs (AMD EPYC).", "r²SCAN DFPT Γ-point phonons with their ground state (14 atoms, 200 k-points): 53 s on 16 vCPUs (AMD EPYC).", "Together these used 22 vCPU-minutes."]}}